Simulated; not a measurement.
{"formula": "GdY7O12", "space_group": "I2_12_12_1", "property": "infrared spectrum", "method": {"name": "r²SCAN, from the harmonic vibrations at Γ and the Born charges, with those charges from Berry phases, and with the electronic permittivity in HSE06", "program": "dft", "known_error": "In our tests of r²SCAN on 200 measured infrared and Raman lines of 41 crystals, half of the frequencies were within 1.6% and nine in ten within 7%, soft ones worst, but no intensity was compared with a measurement; none of those tests was on a magnet."}, "notes": ["In our tests HSE06's electronic permittivity was 5% below the measured one in MnO, and 7 to 25% below PBEsol+U's in four oxides.", "By symmetry, the optical modes are 27A, seen in Raman spectra alone; and 30B1 + 30B2 + 30B3, seen in both Raman and infrared spectra.", "Only a few kinds of bond are examined in naming a mode's motion, so it may also stretch others.", "The lines are at their harmonic, transverse frequencies. Stability away from Γ wasn't calculated. Intensities are areas, averaged over directions and for a mole of the formula as it's written. A relative one has the largest as 100, and is null where symmetry forbids the line. Brackets give the direction of the field that is absorbed. Only the main shares of the kinetic energy are given.", "The remaining notes are on the crystal's structure and ground state.", "The gap in r²SCAN is typically 20 to 30% too narrow, by our tests.", "r²SCAN can choose the wrong magnetic order, or give one to a crystal that really has none."], "caution": "Some of these results are doubtful; see the notes after them.", "structure": {"cell": {"a": 10.63, "b": 10.633, "c": 10.639}, "sites": [["Gd", "4c", 0, 0.25, 0.2181], ["Y", "4a", 0.2832, 0, 0.25], ["Y", "4a", 0.7816, 0, 0.25], ["Y", "4b", 0.25, 0.2167, 0], ["Y", "4b", 0.25, 0.7176, 0], ["Y", "4c", 0, 0.25, 0.7174], ["Y", "8d", 0.0007, 0.4998, 0.9988], ["O", "8d", 0.0982, 0.1408, 0.8698], ["O", "8d", 0.0996, 0.3608, 0.3718], ["O", "8d", 0.1297, 0.4012, 0.6414], ["O", "8d", 0.1307, 0.0963, 0.139], ["O", "8d", 0.1404, 0.13, 0.5985], ["O", "8d", 0.1423, 0.3706, 0.0979]], "relaxed_in": "r²SCAN", "starting_structure": "a guess, made by putting other elements into another crystal's structure, and relaxing or resizing it with learned potentials"}, "values": {"infrared_active_lines": 90, "strongest_line_cm-1": 358, "its_intensity_km_per_mol": 2101, "total_intensity_km_per_mol": 16782, "highest_polar_longitudinal_frequency_cm-1": 628, "lines": [{"frequency_cm-1": 101, "symmetry": "B3 (∥ a)", "relative_intensity": 0, "raman_active": true, "kinetic_energy": "Gd 65%, Y 28%"}, {"frequency_cm-1": 106, "symmetry": "A", "relative_intensity": null, "raman_active": true, "kinetic_energy": "Y 62%, Gd 31%"}, {"frequency_cm-1": 114, "symmetry": "B2 (∥ b)", "relative_intensity": 0, "raman_active": true, "kinetic_energy": "Gd 47%, Y 45%"}, {"frequency_cm-1": 119, "symmetry": "B1 (∥ c)", "relative_intensity": 0, "raman_active": true, "kinetic_energy": "Y 89%"}, {"frequency_cm-1": 119, "symmetry": "B1 (∥ c)", "relative_intensity": 0, "raman_active": true, "kinetic_energy": "Y 49%, Gd 44%"}, {"frequency_cm-1": 119, "symmetry": "B2 (∥ b)", "relative_intensity": 0, "raman_active": true, "kinetic_energy": "Y 79%"}, {"frequency_cm-1": 119, "symmetry": "B3 (∥ a)", "relative_intensity": 0, "raman_active": true, "kinetic_energy": "Y 57%, Gd 36%"}, {"frequency_cm-1": 119, "symmetry": "A", "relative_intensity": null, "raman_active": true, "kinetic_energy": "Y 68%, Gd 25%"}, {"frequency_cm-1": 128, "symmetry": "B3 (∥ a)", "relative_intensity": 0, "raman_active": true, "kinetic_energy": "Y 80%"}, {"frequency_cm-1": 128, "symmetry": "A", "relative_intensity": null, "raman_active": true, "kinetic_energy": "Y 92%"}, {"frequency_cm-1": 130, "symmetry": "B2 (∥ b)", "relative_intensity": 0, "raman_active": true, "kinetic_energy": "Y 75%, Gd 17%"}, {"frequency_cm-1": 131, "symmetry": "B1 (∥ c)", "relative_intensity": 0, "raman_active": true, "kinetic_energy": "Y 88%"}, {"frequency_cm-1": 142, "symmetry": "B2 (∥ b)", "relative_intensity": 0, "raman_active": true, "kinetic_energy": "Y 51%, Gd 44%"}, {"frequency_cm-1": 150, "symmetry": "A", "relative_intensity": null, "raman_active": true, "kinetic_energy": "Y 75%, Gd 16%"}, {"frequency_cm-1": 152, "symmetry": "B3 (∥ a)", "relative_intensity": 0, "raman_active": true, "kinetic_energy": "Y 92%"}, {"frequency_cm-1": 154, "symmetry": "B1 (∥ c)", "relative_intensity": 0, "raman_active": true, "kinetic_energy": "Y 94%"}, {"frequency_cm-1": 155, "symmetry": "B2 (∥ b)", "relative_intensity": 0, "raman_active": true, "kinetic_energy": "Y 71%, Gd 24%"}, {"frequency_cm-1": 160, "symmetry": "B3 (∥ a)", "relative_intensity": 0, "raman_active": true, "kinetic_energy": "Y 82%"}, {"frequency_cm-1": 162, "symmetry": "B2 (∥ b)", "relative_intensity": 0, "raman_active": true, "kinetic_energy": "Y 85%"}, {"frequency_cm-1": 164, "symmetry": "B1 (∥ c)", "relative_intensity": 0, "raman_active": true, "kinetic_energy": "Y 80%"}, {"frequency_cm-1": 170, "symmetry": "B1 (∥ c)", "relative_intensity": 0, "raman_active": true, "kinetic_energy": "Y 92%"}, {"frequency_cm-1": 177, "symmetry": "B2 (∥ b)", "relative_intensity": 1, "raman_active": true, "kinetic_energy": "Y 94%"}, {"frequency_cm-1": 177, "symmetry": "B3 (∥ a)", "relative_intensity": 0, "raman_active": true, "kinetic_energy": "Y 95%"}, {"frequency_cm-1": 179, "symmetry": "B1 (∥ c)", "relative_intensity": 0, "raman_active": true, "kinetic_energy": "Y 93%"}, {"frequency_cm-1": 180, "symmetry": "A", "relative_intensity": null, "raman_active": true, "kinetic_energy": "Y 75%, Gd 16%"}, {"frequency_cm-1": 180, "symmetry": "B3 (∥ a)", "relative_intensity": 0, "raman_active": true, "kinetic_energy": "Y 92%"}, {"frequency_cm-1": 187, "symmetry": "B2 (∥ b)", "relative_intensity": 0, "raman_active": true, "kinetic_energy": "Y 91%"}, {"frequency_cm-1": 191, "symmetry": "B3 (∥ a)", "relative_intensity": 0, "raman_active": true, "kinetic_energy": "Y 87%"}, {"frequency_cm-1": 192, "symmetry": "B1 (∥ c)", "relative_intensity": 0, "raman_active": true, "kinetic_energy": "Y 92%"}, {"frequency_cm-1": 193, "symmetry": "A", "relative_intensity": null, "raman_active": true, "kinetic_energy": "Y 90%"}, {"frequency_cm-1": 213, "symmetry": "B3 (∥ a)", "relative_intensity": 0, "raman_active": true, "kinetic_energy": "Y 66%, Gd 25%"}, {"frequency_cm-1": 222, "symmetry": "A", "relative_intensity": null, "raman_active": true, "kinetic_energy": "Y 84%"}, {"frequency_cm-1": 223, "symmetry": "B1 (∥ c)", "relative_intensity": 0, "raman_active": true, "kinetic_energy": "Y 79%"}, {"frequency_cm-1": 227, "symmetry": "B3 (∥ a)", "relative_intensity": 2, "raman_active": true, "kinetic_energy": "Y 77%"}, {"frequency_cm-1": 229, "symmetry": "B2 (∥ b)", "relative_intensity": 0, "raman_active": true, "kinetic_energy": "Y 78%"}, {"frequency_cm-1": 230, "symmetry": "B2 (∥ b)", "relative_intensity": 0, "raman_active": true, "kinetic_energy": "Y 88%"}, {"frequency_cm-1": 234, "symmetry": "B2 (∥ b)", "relative_intensity": 3, "raman_active": true, "kinetic_energy": "Y 82%, O 18%"}, {"frequency_cm-1": 234, "symmetry": "A", "relative_intensity": null, "raman_active": true, "kinetic_energy": "Y 88%"}, {"frequency_cm-1": 236, "symmetry": "B3 (∥ a)", "relative_intensity": 0, "raman_active": true, "kinetic_energy": "Y 84%, O 15%"}, {"frequency_cm-1": 236, "symmetry": "A", "relative_intensity": null, "raman_active": true, "kinetic_energy": "Y 89%"}, {"frequency_cm-1": 237, "symmetry": "B1 (∥ c)", "relative_intensity": 2, "raman_active": true, "kinetic_energy": "Y 84%, O 16%"}, {"frequency_cm-1": 240, "symmetry": "B1 (∥ c)", "relative_intensity": 0, "raman_active": true, "kinetic_energy": "Y 89%"}, {"frequency_cm-1": 286, "symmetry": "B2 (∥ b)", "relative_intensity": 58, "raman_active": true, "kinetic_energy": "O 57%, Y 38%"}, {"frequency_cm-1": 287, "symmetry": "B1 (∥ c)", "relative_intensity": 78, "raman_active": true, "kinetic_energy": "O 69%, Y 30%", "motion": "stretches Y–O"}, {"frequency_cm-1": 288, "symmetry": "B3 (∥ a)", "relative_intensity": 74, "raman_active": true, "kinetic_energy": "O 68%, Y 29%", "motion": "stretches Y–O"}, {"frequency_cm-1": 289, "symmetry": "B2 (∥ b)", "relative_intensity": 26, "raman_active": true, "kinetic_energy": "Y 67%, O 31%"}, {"frequency_cm-1": 290, "symmetry": "B3 (∥ a)", "relative_intensity": 8, "raman_active": true, "kinetic_energy": "Y 76%, O 20%"}, {"frequency_cm-1": 290, "symmetry": "B1 (∥ c)", "relative_intensity": 12, "raman_active": true, "kinetic_energy": "Y 79%, O 18%"}, {"frequency_cm-1": 305, "symmetry": "A", "relative_intensity": null, "raman_active": true, "kinetic_energy": "O 92%", "motion": "stretches Y–O"}, {"frequency_cm-1": 308, "symmetry": "B2 (∥ b)", "relative_intensity": 1, "raman_active": true, "kinetic_energy": "O 94%", "motion": "stretches Y–O"}, {"frequency_cm-1": 310, "symmetry": "B3 (∥ a)", "relative_intensity": 0, "raman_active": true, "kinetic_energy": "O 93%", "motion": "stretches Y–O"}, {"frequency_cm-1": 311, "symmetry": "B2 (∥ b)", "relative_intensity": 27, "raman_active": true, "kinetic_energy": "O 84%", "motion": "stretches Y–O"}, {"frequency_cm-1": 311, "symmetry": "B3 (∥ a)", "relative_intensity": 35, "raman_active": true, "kinetic_energy": "O 80%, Y 19%", "motion": "stretches Y–O"}, {"frequency_cm-1": 314, "symmetry": "B1 (∥ c)", "relative_intensity": 1, "raman_active": true, "kinetic_energy": "O 91%"}, {"frequency_cm-1": 316, "symmetry": "B1 (∥ c)", "relative_intensity": 12, "raman_active": true, "kinetic_energy": "O 86%", "motion": "stretches Y–O"}, {"frequency_cm-1": 317, "symmetry": "B1 (∥ c)", "relative_intensity": 8, "raman_active": true, "kinetic_energy": "O 91%"}, {"frequency_cm-1": 317, "symmetry": "B2 (∥ b)", "relative_intensity": 1, "raman_active": true, "kinetic_energy": "O 94%", "motion": "stretches Y–O"}, {"frequency_cm-1": 319, "symmetry": "B3 (∥ a)", "relative_intensity": 0, "raman_active": true, "kinetic_energy": "O 95%"}, {"frequency_cm-1": 322, "symmetry": "A", "relative_intensity": null, "raman_active": true, "kinetic_energy": "O 97%", "motion": "stretches Y–O"}, {"frequency_cm-1": 322, "symmetry": "B1 (∥ c)", "relative_intensity": 37, "raman_active": true, "kinetic_energy": "O 88%", "motion": "stretches Y–O"}, {"frequency_cm-1": 323, "symmetry": "B3 (∥ a)", "relative_intensity": 39, "raman_active": true, "kinetic_energy": "O 91%", "motion": "stretches Y–O"}, {"frequency_cm-1": 323, "symmetry": "B2 (∥ b)", "relative_intensity": 30, "raman_active": true, "kinetic_energy": "O 89%", "motion": "stretches Y–O"}, {"frequency_cm-1": 325, "symmetry": "A", "relative_intensity": null, "raman_active": true, "kinetic_energy": "O 98%"}, {"frequency_cm-1": 341, "symmetry": "B2 (∥ b)", "relative_intensity": 3, "raman_active": true, "kinetic_energy": "O 96%", "motion": "stretches Y–O"}, {"frequency_cm-1": 342, "symmetry": "B3 (∥ a)", "relative_intensity": 0, "raman_active": true, "kinetic_energy": "O 96%", "motion": "stretches Y–O"}, {"frequency_cm-1": 343, "symmetry": "B2 (∥ b)", "relative_intensity": 0, "raman_active": true, "kinetic_energy": "O 95%"}, {"frequency_cm-1": 344, "symmetry": "B1 (∥ c)", "relative_intensity": 0, "raman_active": true, "kinetic_energy": "O 95%", "motion": "stretches Y–O"}, {"frequency_cm-1": 345, "symmetry": "B3 (∥ a)", "relative_intensity": 0, "raman_active": true, "kinetic_energy": "O 96%"}, {"frequency_cm-1": 345, "symmetry": "B1 (∥ c)", "relative_intensity": 0, "raman_active": true, "kinetic_energy": "O 97%"}, {"frequency_cm-1": 348, "symmetry": "A", "relative_intensity": null, "raman_active": true, "kinetic_energy": "O 95%", "motion": "stretches Y–O"}, {"frequency_cm-1": 351, "symmetry": "A", "relative_intensity": null, "raman_active": true, "kinetic_energy": "O 96%", "motion": "stretches Y–O"}, {"frequency_cm-1": 355, "symmetry": "A", "relative_intensity": null, "raman_active": true, "kinetic_energy": "O 94%"}, {"frequency_cm-1": 355, "symmetry": "B3 (∥ a)", "relative_intensity": 88, "raman_active": true, "kinetic_energy": "O 88%", "motion": "stretches Y–O"}, {"frequency_cm-1": 356, "symmetry": "B2 (∥ b)", "relative_intensity": 100, "raman_active": true, "kinetic_energy": "O 88%", "motion": "stretches Y–O"}, {"frequency_cm-1": 358, "symmetry": "B1 (∥ c)", "relative_intensity": 100, "raman_active": true, "kinetic_energy": "O 88%", "motion": "stretches Y–O"}, {"frequency_cm-1": 371, "symmetry": "B1 (∥ c)", "relative_intensity": 0, "raman_active": true, "kinetic_energy": "O 92%", "motion": "stretches Y–O"}, {"frequency_cm-1": 372, "symmetry": "B2 (∥ b)", "relative_intensity": 1, "raman_active": true, "kinetic_energy": "O 93%", "motion": "stretches Y–O"}, {"frequency_cm-1": 374, "symmetry": "A", "relative_intensity": null, "raman_active": true, "kinetic_energy": "O 93%", "motion": "stretches Y–O"}, {"frequency_cm-1": 374, "symmetry": "B3 (∥ a)", "relative_intensity": 1, "raman_active": true, "kinetic_energy": "O 92%", "motion": "stretches Y–O"}, {"frequency_cm-1": 375, "symmetry": "A", "relative_intensity": null, "raman_active": true, "kinetic_energy": "O 94%", "motion": "stretches Y–O"}, {"frequency_cm-1": 385, "symmetry": "A", "relative_intensity": null, "raman_active": true, "kinetic_energy": "O 92%", "motion": "stretches Y–O"}, {"frequency_cm-1": 389, "symmetry": "B3 (∥ a)", "relative_intensity": 0, "raman_active": true, "kinetic_energy": "O 95%", "motion": "stretches Y–O"}, {"frequency_cm-1": 389, "symmetry": "B1 (∥ c)", "relative_intensity": 0, "raman_active": true, "kinetic_energy": "O 94%", "motion": "stretches Y–O"}, {"frequency_cm-1": 391, "symmetry": "B2 (∥ b)", "relative_intensity": 0, "raman_active": true, "kinetic_energy": "O 95%", "motion": "stretches Y–O"}, {"frequency_cm-1": 391, "symmetry": "A", "relative_intensity": null, "raman_active": true, "kinetic_energy": "O 91%", "motion": "stretches Y–O"}, {"frequency_cm-1": 404, "symmetry": "B1 (∥ c)", "relative_intensity": 2, "raman_active": true, "kinetic_energy": "O 98%", "motion": "stretches Y–O"}, {"frequency_cm-1": 404, "symmetry": "B3 (∥ a)", "relative_intensity": 4, "raman_active": true, "kinetic_energy": "O 98%", "motion": "stretches Y–O"}, {"frequency_cm-1": 405, "symmetry": "B2 (∥ b)", "relative_intensity": 3, "raman_active": true, "kinetic_energy": "O 98%"}, {"frequency_cm-1": 416, "symmetry": "A", "relative_intensity": null, "raman_active": true, "kinetic_energy": "O 97%", "motion": "stretches Y–O"}, {"frequency_cm-1": 428, "symmetry": "B3 (∥ a)", "relative_intensity": 0, "raman_active": true, "kinetic_energy": "O 95%", "motion": "stretches Y–O"}, {"frequency_cm-1": 429, "symmetry": "B2 (∥ b)", "relative_intensity": 0, "raman_active": true, "kinetic_energy": "O 95%", "motion": "stretches Y–O"}, {"frequency_cm-1": 429, "symmetry": "B1 (∥ c)", "relative_intensity": 0, "raman_active": true, "kinetic_energy": "O 96%", "motion": "stretches Y–O"}, {"frequency_cm-1": 432, "symmetry": "A", "relative_intensity": null, "raman_active": true, "kinetic_energy": "O 95%", "motion": "stretches Y–O"}, {"frequency_cm-1": 446, "symmetry": "B1 (∥ c)", "relative_intensity": 2, "raman_active": true, "kinetic_energy": "O 98%", "motion": "stretches Y–O"}, {"frequency_cm-1": 448, "symmetry": "B2 (∥ b)", "relative_intensity": 2, "raman_active": true, "kinetic_energy": "O 98%", "motion": "stretches Y–O"}, {"frequency_cm-1": 448, "symmetry": "B3 (∥ a)", "relative_intensity": 3, "raman_active": true, "kinetic_energy": "O 98%", "motion": "stretches Y–O"}, {"frequency_cm-1": 456, "symmetry": "B1 (∥ c)", "relative_intensity": 0, "raman_active": true, "kinetic_energy": "O 99%", "motion": "stretches Y–O"}, {"frequency_cm-1": 457, "symmetry": "B3 (∥ a)", "relative_intensity": 0, "raman_active": true, "kinetic_energy": "O 99%", "motion": "stretches Y–O"}, {"frequency_cm-1": 459, "symmetry": "B2 (∥ b)", "relative_intensity": 0, "raman_active": true, "kinetic_energy": "O 99%", "motion": "stretches Y–O"}, {"frequency_cm-1": 473, "symmetry": "B3 (∥ a)", "relative_intensity": 0, "raman_active": true, "kinetic_energy": "O 99%", "motion": "stretches Y–O"}, {"frequency_cm-1": 475, "symmetry": "B1 (∥ c)", "relative_intensity": 0, "raman_active": true, "kinetic_energy": "O 99%", "motion": "stretches Y–O"}, {"frequency_cm-1": 476, "symmetry": "B2 (∥ b)", "relative_intensity": 0, "raman_active": true, "kinetic_energy": "O 99%", "motion": "stretches Y–O"}, {"frequency_cm-1": 508, "symmetry": "A", "relative_intensity": null, "raman_active": true, "kinetic_energy": "O 95%", "motion": "stretches Y–O"}, {"frequency_cm-1": 524, "symmetry": "B3 (∥ a)", "relative_intensity": 0, "raman_active": true, "kinetic_energy": "O 95%", "motion": "stretches Y–O"}, {"frequency_cm-1": 525, "symmetry": "B1 (∥ c)", "relative_intensity": 0, "raman_active": true, "kinetic_energy": "O 94%", "motion": "stretches Y–O"}, {"frequency_cm-1": 527, "symmetry": "B2 (∥ b)", "relative_intensity": 0, "raman_active": true, "kinetic_energy": "O 95%", "motion": "stretches Y–O"}, {"frequency_cm-1": 552, "symmetry": "B3 (∥ a)", "relative_intensity": 9, "raman_active": true, "kinetic_energy": "O 94%", "motion": "stretches Y–O"}, {"frequency_cm-1": 553, "symmetry": "B2 (∥ b)", "relative_intensity": 7, "raman_active": true, "kinetic_energy": "O 94%", "motion": "stretches Y–O"}, {"frequency_cm-1": 555, "symmetry": "B1 (∥ c)", "relative_intensity": 9, "raman_active": true, "kinetic_energy": "O 94%", "motion": "stretches Y–O"}, {"frequency_cm-1": 559, "symmetry": "A", "relative_intensity": null, "raman_active": true, "kinetic_energy": "O 100%", "motion": "stretches Y–O"}, {"frequency_cm-1": 565, "symmetry": "A", "relative_intensity": null, "raman_active": true, "kinetic_energy": "O 100%", "motion": "stretches Y–O"}, {"frequency_cm-1": 567, "symmetry": "A", "relative_intensity": null, "raman_active": true, "kinetic_energy": "O 100%"}, {"frequency_cm-1": 580, "symmetry": "A", "relative_intensity": null, "raman_active": true, "kinetic_energy": "O 95%", "motion": "stretches Y–O"}, {"frequency_cm-1": 583, "symmetry": "A", "relative_intensity": null, "raman_active": true, "kinetic_energy": "O 95%", "motion": "stretches Y–O"}, {"frequency_cm-1": 587, "symmetry": "B2 (∥ b)", "relative_intensity": 0, "raman_active": true, "kinetic_energy": "O 96%", "motion": "stretches Y–O"}, {"frequency_cm-1": 588, "symmetry": "B3 (∥ a)", "relative_intensity": 0, "raman_active": true, "kinetic_energy": "O 96%", "motion": "stretches Y–O"}, {"frequency_cm-1": 590, "symmetry": "B1 (∥ c)", "relative_intensity": 0, "raman_active": true, "kinetic_energy": "O 96%", "motion": "stretches Y–O"}]}, "ground_state": {"method": "r²SCAN", "program": "dft", "energy_above_hull_meV_per_atom": 1, "magnetic_order": "ferromagnetic", "kind_of_order_is_decided_in_this_method": false}, "notes_on_the_results": {"notes": ["The second strongest line, at 356 cm⁻¹, is 100% as strong as the strongest, so a small error could make them change places.", "The Born charges, as means over directions and each element's atoms, are 3.70 for Gd, 3.67 for Y and −2.45 for O. A line's dipole needn't follow from the mean Born charges, since their principal values run from 2.89 to 4.24 for Y.", "The remaining notes are on the crystal's structure and ground state.", "The magnetic order is undecided, since the lowest states are too close to rank with confidence.", "The gap depends on the order: in r²SCAN and on the same k-points, another state, with opposed spins and no net moment, has a gap that is 0.08 eV wider."]}, "run_times": {"this_property": ["r²SCAN finite-difference Γ-point phonons with their ground state (40 atoms, 3×3×3 k-mesh, spin-polarised): 41 min on 16 vCPUs (AMD EPYC).", "r²SCAN single point with Berry-phase polarisation, 61 runs (40 atoms, 3×3×3 k-mesh, spin-polarised): 4.6 to 8.1 min each on 16 vCPUs (AMD EPYC), summing to 5.4 h.", "HSE06 single point (40 atoms, 4 k-points, spin-polarised): 69 s on 16 vCPUs (AMD EPYC).", "HSE06 DFPT permittivity and Born charges with their ground state (40 atoms, 4 k-points, spin-polarised): 20 min on 32 vCPUs (AMD EPYC).", "Together these used 108 vCPU-hours."]}}